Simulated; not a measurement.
{"formula": "MoNi6Sb", "space_group": "Pmm2", "property": "relaxed structure and formation energy", "method": {"name": "r²SCAN", "program": "dft", "known_error": "On alloys and other crystals with few anions or none in our tests, it missed measured formation enthalpies by 0.05 eV per atom and volumes by 1.5% on average. Its competing phases and elements may have used any of our builds. Put on one zero, their energies agreed within 0.13 meV per atom in nine of ten, but about one magnetic run in fifty ended in another state."}, "notes": ["A learned potential took the relaxation's first steps, and DFT finished it. No distortion of lower symmetry was looked for, except any that an order of spins or orbitals brings, so the crystal may be unstable against one.", "The values with spin–orbit coupling rest on a further run, with no atom moved. All the others leave it out.", "The hull is built from a list of measured and predicted phases of these elements, in the same method. Most of those were relaxed by a learned potential and then loosely by DFT, which in a few left the potential's cell as it was.", "In our tests the cohesive energies of 22 transition metals missed by 0.4 eV per atom on average, and a compound carries its elements' errors in proportion.", "The states at the Fermi level are averaged over about 0.1 eV.", "A label such as Ni1 counts that element's sites, in the structure's order.", "The formation energy is relative to bcc Mo, ferromagnetic fcc Ni and rhombohedral Sb.", "Our list of phases has no other structure of this formula, so none was compared."], "structure": {"cell": {"a": 4.227, "b": 5.105, "c": 4.452}, "sites": [["Mo", "1a", 0, 0, 0], ["Ni", "1b", 0, 0.5, 0.0131], ["Ni", "1c", 0.5, 0, 0.6724], ["Ni", "2g", 0, 0.2458, 0.4927], ["Ni", "2h", 0.5, 0.2419, 0.1711], ["Sb", "1d", 0.5, 0.5, 0.6747]], "relaxed_in": "r²SCAN", "before_relaxation": {"source": "a calculated one from the Open Quantum Materials Database", "space_group": "Pmm2", "cell": {"a": 4.251, "b": 5.141, "c": 4.504}, "sites": [["Mo", "1a", 0, 0, 0], ["Ni", "1b", 0, 0.5, 0.0154], ["Ni", "1c", 0.5, 0, 0.6712], ["Ni", "2g", 0, 0.2458, 0.4941], ["Ni", "2h", 0.5, 0.2416, 0.173], ["Sb", "1d", 0.5, 0.5, 0.6781]]}}, "values": {"formation_energy_eV_per_atom": -0.033, "energy_above_hull_meV_per_atom": 58, "cohesive_energy_eV_per_atom": 4.54, "band_gap_eV": 0.0, "states_at_fermi_level_per_eV_per_atom": 0.74, "unenhanced_sommerfeld_coefficient_mJ_per_K2_per_mol_of_atoms": 1.73, "density_g_per_cm3": 9.85, "volume_Å3_per_atom": 12.01, "magnetic_order": "none", "formation_energy_with_spin_orbit_eV_per_atom": -0.031, "band_gap_with_spin_orbit_eV": 0.0, "states_at_fermi_level_with_spin_orbit_per_eV_per_atom": 0.73, "dimensions_of_bonding": 3, "is_polar": true, "nearest_neighbours_Å": {"Ni–Ni": 2.47, "Mo–Ni": 2.53, "Ni–Sb": 2.55}, "neighbours": {"Mo": "12 Ni at 2.53 to 2.58 Å [anticuboctahedron]", "Ni1": "8 Ni (2 at 2.50, 4 at 2.59 and 2 at 2.66 Å), 2 Mo at 2.55 Å and 2 Sb at 2.60 Å [anticuboctahedron]", "Ni2": "8 Ni (2 at 2.54, 2 at 2.55 and 4 at 2.58 Å), 2 Sb at 2.55 Å and 2 Mo at 2.57 Å [anticuboctahedron]", "Ni3": "8 Ni at 2.50 to 2.66 Å, 2 Mo at 2.53 and 2.58 Å and 2 Sb at 2.61 Å [anticuboctahedron]", "Ni4": "8 Ni at 2.47 to 2.64 Å, 2 Mo at 2.56 Å and 2 Sb at 2.57 and 2.60 Å [anticuboctahedron]", "Sb": "12 Ni at 2.55 to 2.61 Å [anticuboctahedron]"}, "shortest_distances_of_other_pairs_Å": {"Mo–Sb": 3.62}, "lowest_mixture_of_other_formulas": [{"formula": "MoNi3", "space_group": "Pmmn", "share_of_atoms": 0.5, "formation_energy_eV_per_atom": -0.054, "structure_is_from": "the Materials Project"}, {"formula": "NiSb", "space_group": "P6_3/mmc", "share_of_atoms": 0.25, "formation_energy_eV_per_atom": -0.255, "structure_is_from": "the Materials Project"}, {"formula": "Ni", "share_of_atoms": 0.25}], "energy_above_that_mixture_meV_per_atom": 58}, "notes_on_the_results": {"notes": ["No lower state came from starting with parallel or opposed spins."]}, "run_times": {"relaxation_and_ground_state": ["The learned potential PET-OMat, first guess at the structure, which DFT may not use (8 atoms): 12 s on 4 vCPUs (AMD EPYC).", "r²SCAN single point, 8 runs (8 atoms): from 13 s (336 k-points, light settings) to 28 s (336 k-points, spin-polarised, light settings) on 4 vCPUs (AMD EPYC), summing to 2.7 min.", "r²SCAN single point, 4 runs (16 atoms, spin-polarised, light settings): from 19 s (180 k-points) to 22 s (168 k-points) on 16 vCPUs (AMD EPYC), summing to 81 s.", "r²SCAN relaxation (8 atoms, 360 k-points, 5 steps): 12 s on 16 vCPUs (AMD EPYC).", "r²SCAN single point with band energies (8 atoms, 490 k-points, bands at 380 k-points): 20 s on 16 vCPUs (AMD EPYC).", "r²SCAN single point with density of states (8 atoms, 216 k-points, 1,728-point k-mesh for the density of states): 33 s on 4 vCPUs (AMD EPYC).", "r²SCAN+SOC single point with density of states (8 atoms, 216 k-points, 1,728-point k-mesh for the density of states): 40 s on 16 vCPUs (AMD EPYC).", "Together these used 55 vCPU-minutes."]}}